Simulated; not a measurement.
{"formula": "La6Cu6O17", "space_group": "C2/m", "property": "Bader charges", "method": {"name": "r²SCAN, with Bader's analysis of the density", "program": "our DFT code", "known_error": "In our tests on over 100 crystals, our DFT code's and VASP's mean charges of an element differed by 0.01 e in the median, and by about 0.3 e at most, in perchlorates, where our DFT code's match a calculation with all the electrons."}, "notes": ["Sites are numbered by element in the order of the structure's list, and are given only where an element's atoms differ by 0.05 e or more.", "A Bader charge is not an oxidation state: in a salt it's usually smaller, and in an alloy it also counts how the atoms share the space.", "Our own script averages the atoms' charges, and gives any maximum of the density on a bond between two like atoms of a non-metal or metalloid to those atoms.", "Electrons between the atoms, as in an electride, count as an atom's unless the density has a maximum there."], "caution": "The crystal's structure or ground state is in some doubt; see the notes after the results.", "structure": {"cell": {"a": 6.731, "b": 11.681, "c": 10.493, "beta": 97.13}, "sites": [["La", "4i", 0.4564, 0, 0.7606], ["La", "8j", 0.048, 0.1666, 0.26], ["Cu", "2a", 0, 0, 0], ["Cu", "2c", 0, 0, 0.5], ["Cu", "4e", 0.25, 0.25, 0], ["Cu", "4h", 0, 0.3374, 0.5], ["O", "2d", 0, 0.5, 0.5], ["O", "4g", 0, 0.1667, 0], ["O", "4h", 0, 0.1684, 0.5], ["O", "4i", 0.113, 0, 0.6668], ["O", "4i", 0.1884, 0, 0.1418], ["O", "8j", 0.0973, 0.3375, 0.6693], ["O", "8j", 0.1972, 0.3305, 0.1416]], "relaxed_in": "r²SCAN", "starting_structure": "a calculated one from the Materials Project"}, "values": {"mean_charges_e": {"La": 2.16, "Cu": 1.19, "O": -1.18}, "charges_of_unlike_sites_e": {"O1": -1.1, "O2": -1.0, "O3": -1.14, "O4": -1.23, "O5": -1.23, "O6": -1.23, "O7": -1.22}, "mean_basin_volumes_Å3": {"La": 18.1, "Cu": 11.4, "O": 13.6}}, "ground_state": {"method": "r²SCAN", "program": "our DFT code", "energy_above_hull_meV_per_atom": 69, "magnetic_order": "none"}, "notes_on_the_results": {"notes": ["The remaining notes are on the crystal's structure and ground state.", "Learned potentials relaxed some other structures of this formula and put them higher, and DFT didn't calculate them, so one may still be lower.", "By the formula's charges, there are holes on its Cu or its anions, which r²SCAN may spread too far. So the real crystal may have moments or a gap, as most other salts with such holes do in our calculations."]}, "run_times": {"this_property": ["Our DFT code, r²SCAN single point with Bader charges (29 atoms, 240 k-points): 30 s on 16 vCPUs (AMD EPYC)."]}}